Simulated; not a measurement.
{"formula": "Fe3P", "space_group": "I-4", "property": "relaxed structure and ground state", "method": {"name": "rev-vdW-DF2", "program": "VASP 6.6.1", "in_general": "The crystal is relaxed with density functional theory in VASP, a plane-wave PAW code, using rev-vdW-DF2, a nonlocal van der Waals functional, with spin. DFT starts from a learned potential's guess (PET-MAD or PET-OMat) where that lies near the starting structure, and from the starting structure too where the guess goes far. A few collinear magnetic orders are tried wherever a moment survives, and the relaxation keeps the starting symmetry unless such an order lowers it. All this is at 0 K, for perfectly ordered crystals, without zero-point energy, spin–orbit coupling or a Hubbard U. VASP gives the energies, forces and stresses, and our own optimiser moves the atoms and the cell, with the stress corrected for the finite cutoff.", "caveats": ["This functional's exchange is a GGA's, which makes a magnetic insulator's gap far too narrow, or closes it. In our test rev-vdW-DF2 gave NiCl₂ 1.0 eV, where HSE06 gave 4.2."]}, "notes": ["This functional's exchange is a GGA's, which makes a magnetic insulator's gap far too narrow, or closes it. In our test rev-vdW-DF2 gave NiCl₂ 1.0 eV, where HSE06 gave 4.2."], "values": {"volume_Å3_per_atom": 10.97, "density_g_per_cm3": 7.51, "formation_energy_eV_per_atom": -0.364, "band_gap_eV": 0.0, "magnetic_order": "ferromagnetic", "net_spin_moment_μB_per_formula_unit": 5.46, "largest_atomic_spin_moment_μB": 2.14}, "structure": {"cell": {"a": 8.984, "c": 4.35}, "sites": [["Fe", "8g", 0.0312, 0.1377, 0.2393], ["Fe", "8g", 0.078, 0.6059, 0.0174], ["Fe", "8g", 0.1702, 0.7203, 0.4912], ["P", "8g", 0.0449, 0.2095, 0.7434]], "relaxed_in": "rev-vdW-DF2", "starting_structure": "a calculated one from the Materials Project", "before_relaxation": {"space_group": "I-4", "cell": {"a": 9.099, "c": 4.389}, "sites": [["Fe", "8g", 0.0269, 0.1384, 0.2481], ["Fe", "8g", 0.0817, 0.6032, 0.0112], ["Fe", "8g", 0.1709, 0.717, 0.4893], ["P", "8g", 0.0425, 0.2062, 0.7467]]}}, "notes_on_the_results": {"notes": ["Relaxed Fe₃P: space group I-4, 16 atoms in the primitive cell, 10.97 Å³ per atom, 7.51 g/cm³", "Neighbours: Fe1 has 4 P (1 at 2.25, 2 at 2.29 and 1 at 2.32 Å) and 10 Fe at 2.47 to 2.89 Å. Fe2 has 2 P at 2.29 and 2.32 Å and 12 Fe at 2.36 to 2.86 Å. Fe3 has 3 P (1 at 2.23, 1 at 2.31 and 1 at 2.37 Å) and 10 Fe at 2.45 to 2.79 Å. P has 9 Fe at 2.23 to 2.37 Å.", "Formation energy: −0.364 eV per atom, from ferromagnetic bcc Fe (space group Im-3m) and black P (space group Cmce; measured enthalpies usually start from red P or else from white P, which lies higher).", "Magnetism: ferromagnetic, with a net moment of 5.46 μB per formula unit (μ₀M = 1.450 T). The moments within atomic spheres, whose radii are about 0.4 of each atom's shortest bond and so grow with it, are Fe1 1.49, Fe2 2.14, Fe3 1.91, P −0.08 μB.", "This is the lowest state found from 24 collinear starts. On the structure relaxed from parallel spins, rougher runs with fewer k-points give the states these energies in meV per Fe, by the share of pairs that are opposed: parallel, 0; none of Fe2–Fe3 at 2.45 Å, none of Fe1–Fe3 at 2.47 Å, all at 2.54 Å and none at 2.62 Å, +45; all of Fe2–Fe3 at 2.45 Å, none of Fe1–Fe3 at 2.47 Å, none at 2.54 Å and none at 2.62 Å, +73. With each relaxed and with the full k-points, the best other state lies 38 meV per Fe higher. The list leaves out further states, from +83 up.", "Band gap (rev-vdW-DF2): none, so it is a metal. The density of states at the Fermi level, averaged over about 0.1 eV, is 0.79 per eV per atom. Its spin polarisation is 23%, in favour of the minority spin."]}, "run_times": {"this_calculation": ["VASP, rev-vdW-DF2 single point, 28 runs: from 86 s (16 atoms, 24 k-points, spin-polarised, light settings) to 1.7 h (32 atoms, 80 k-points, spin-polarised, light settings) on 32 vCPUs, summing to 8.9 h.", "The learned potential PET-OMat, finite-difference Hessian to precondition DFT's relaxation, 4 runs: from 14 s to 18 s (both of those: 32 atoms) on 4 vCPUs (AMD EPYC), summing to 62 s.", "VASP, rev-vdW-DF2 relaxation, 4 runs (spin-polarised): from 20 min (16 atoms, 160 k-points, 5 steps) to 5.9 h (32 atoms, 72 k-points, 5 steps) on 32 vCPUs, summing to 8.5 h.", "VASP, rev-vdW-DF2 single point with band energies (16 atoms, 320 k-points, bands at 101 k-points, spin-polarised): 13 min on 32 vCPUs (AMD EPYC).", "Together these used 563 vCPU-hours."]}}